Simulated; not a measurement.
{"formula": "Pb3Bi2S6", "space_group": "Cmcm", "property": "relaxed structure and ground state", "method": {"name": "r²SCAN+D4", "program": "dft", "in_general": "The crystal is relaxed with density functional theory in a plane-wave PAW code, using r²SCAN+D4, with spin. That is r²SCAN, a meta-GGA functional, with the D4 correction for dispersion forces. DFT starts from a learned potential's guess (PET-MAD or PET-OMat) where that lies near the starting structure, and from the starting structure too where the guess goes far. A few collinear magnetic orders are tried wherever a moment survives, and the relaxation keeps the starting symmetry unless such an order lowers it. All this is at 0 K, for perfectly ordered crystals, without zero-point energy, spin–orbit coupling or a Hubbard U. D4 adds an attraction between pairs of atoms, whose strength goes by their elements, their numbers of neighbours and their estimated charges, and a term for triples. For many elements the pairs' strength can change abruptly with the number of neighbours, which put steps of up to 40 meV per atom in the energies of their measured crystals as we scaled the cells. Such steps turned up with Be, Na, Mg, K, Ca, Cr, Mn, Fe, Co, Ni, Rb, Sr, Tc, Ru, Pd, In, Sn, Cs, Ba, Eu, Re, Os, Tl and Pb, though seldom with some of them. Smaller ones, of up to about 7 meV per atom, also turned up with some of the other elements, most often Mo and W.", "caveats": ["Spin–orbit coupling, which is left out, may narrow or close this gap. In our tests on 266 insulators with bismuth, pooled over methods from PBE and r²SCAN to hybrids and G₀W₀, it took 0.45 eV off the gap in the median, and up to 1.7.", "The real crystal has Pb and Bi mixed almost equally on two sites. This is an ordered model of it, with Bi on the one that it seems to prefer."]}, "notes": ["The dispersion term of r²SCAN+D4 can change abruptly with an atom's number of neighbours. As we scaled measured crystals' cells, this put steps of up to 13 meV per atom in the energies of some with Pb. We didn't check this crystal or its elements' references for such a step. One could make its cell and energy wrong."], "values": {"volume_Å3_per_atom": 26.0, "density_g_per_cm3": 7.15, "formation_energy_eV_per_atom": -0.569, "band_gap_eV": 0.95, "least_direct_gap_eV": 0.95, "magnetic_order": "none"}, "structure": {"cell": {"a": 4.097, "b": 13.454, "c": 20.753}, "sites": [["Pb", "4c", 0, 0.1859, 0.25], ["Bi", "8f", 0, 0.0843, 0.6327], ["Pb", "8f", 0, 0.3572, 0.5472], ["S", "4a", 0, 0, 0], ["S", "4c", 0, 0.831, 0.25], ["S", "8f", 0, 0.2733, 0.1046], ["S", "8f", 0, 0.4524, 0.6637]], "relaxed_in": "r²SCAN+D4", "starting_structure": "a guess, made by exchanging Pb and Bi on two sites of an entry of the Crystallography Open Database", "before_relaxation": {"space_group": "Cmcm", "cell": {"a": 4.09, "b": 13.58, "c": 20.51}, "sites": [["Pb", "4c", 0, 0.1632, 0.25], ["Bi", "8f", 0, 0.082, 0.6428], ["Pb", "8f", 0, 0.3622, 0.5441], ["S", "4a", 0, 0, 0], ["S", "4c", 0, 0.81, 0.25], ["S", "8f", 0, 0.275, 0.087], ["S", "8f", 0, 0.457, 0.673]]}}, "notes_on_the_results": {"notes": ["Relaxed Pb₃Bi₂S₆: space group Cmcm, 22 atoms in the primitive cell, 26.00 Å³ per atom, 7.15 g/cm³", "Neighbours: Pb1 has 8 S (2 at 2.83, 2 at 3.24 and 4 at 3.30 Å, the nearest two 93° apart). Bi has 6 S at 2.69 to 2.98 Å [BiS₆ octahedron, uneven bonds, angles 84 to 95°]. Pb2 has 6 S (5 at 2.74 to 2.97 and 1 at 3.35 Å). S1 has 4 Pb at 2.97 Å and 2 Bi at 2.98 Å. S2 has 2 Bi at 2.69 Å and 2 Pb at 2.83 Å. S3 has 2 Bi at 2.86 Å and 4 Pb (2 at 2.95, 1 at 3.24 and 1 at 3.35 Å). S4 has 3 Pb (1 at 2.74 and 2 at 3.30 Å) and 2 Bi at 2.79 Å.", "DFT ends in this structure both from the starting structure and from a learned potential's guess.", "Formation energy: −0.569 eV per atom, from fcc Pb (space group Fm-3m), rhombohedral Bi (space group R-3m) and orthorhombic S₈ (space group Fddd).", "Magnetism: no moments survive from a start with parallel spins.", "Band gap (r²SCAN+D4): 0.95 eV, direct, at the zone-boundary point k = (0, 1, 0). Spin–orbit coupling, which is left out, may narrow or close this gap. In our tests on 266 insulators with bismuth, pooled over methods from PBE and r²SCAN to hybrids and G₀W₀, it took 0.45 eV off the gap in the median, and up to 1.7. Here k is in the reciprocal axes of the conventional cell."]}, "run_times": {"this_calculation": ["The learned potential PET-MAD, first guess at the structure, which DFT may not use (22 atoms): 9 s on 4 vCPUs (Intel Xeon).", "r²SCAN+D4 single point, 2 runs (22 atoms, 24 k-points, spin-polarised): 25 s each on 4 vCPUs (AMD EPYC).", "r²SCAN+D4 single point (22 atoms, 96 k-points): 9 s on 16 vCPUs (AMD EPYC).", "r²SCAN+D4 relaxation, 2 runs (22 atoms): 20 s (24 k-points, 9 steps) and 22 s (40 k-points, 8 steps) on 16 vCPUs.", "r²SCAN+D4 single point with band energies, 2 runs (22 atoms, 48 k-points): 10 s (bands at 13 k-points) and 23 s (bands at 62 k-points) on 16 vCPUs.", "Together these used 26 vCPU-minutes."]}}